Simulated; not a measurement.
{"formula": "NbRh4Ga5", "space_group": "P4/mmm", "property": "electric field gradients and quadrupole couplings", "method": {"name": "r²SCAN", "program": "dft", "known_error": "In our tests on 74 crystals, 83 quadrupole couplings of various elements lay typically 10% from the measured ones, and within 25% four times in five, though small ones can be far off."}, "notes": ["The gradients are for atoms at rest. Vzz is the tensor's principal value of largest size. A coupling is the size of eQVzz/h, for the isotope's tabulated quadrupole moment Q (Stone, IAEA, INDC(NDS)-0833, 2021). A site's number counts its element's sites in the structure's order."], "caution": "Some of these results are doubtful; see the notes after them.", "values": {"sites": {"Nb": {"Vzz_1e21_V_per_m2": 6.42, "asymmetry": 0.0, "isotope": "93Nb", "quadrupole_coupling_size_MHz": 49.7, "highest_NQR_line_MHz": 8.28}, "Rh1": {"Vzz_1e21_V_per_m2": 2.49, "asymmetry": 0.0}, "Rh2": {"Vzz_1e21_V_per_m2": 0.65, "asymmetry": 0.0}, "Ga1": {"Vzz_1e21_V_per_m2": -0.13, "asymmetry": 0.0, "Vzz_axis": "along c", "isotope": "69Ga", "quadrupole_coupling_size_MHz": 0.546, "highest_NQR_line_MHz": 0.273}, "Ga2": {"Vzz_1e21_V_per_m2": -3.51, "asymmetry": 0.0, "Vzz_axis": "along c", "isotope": "69Ga", "quadrupole_coupling_size_MHz": 14.5, "highest_NQR_line_MHz": 7.25}, "Ga3": {"Vzz_1e21_V_per_m2": -0.38, "asymmetry": 0.0, "Vzz_axis": "along c", "isotope": "69Ga", "quadrupole_coupling_size_MHz": 1.56, "highest_NQR_line_MHz": 0.782}}}, "structure": {"cell": {"a": 2.986, "c": 15.813}, "sites": [["Nb", "1a", 0, 0, 0], ["Rh", "2g", 0, 0, 0.2137], ["Rh", "2g", 0, 0, 0.4048], ["Ga", "1d", 0.5, 0.5, 0.5], ["Ga", "2h", 0.5, 0.5, 0.1179], ["Ga", "2h", 0.5, 0.5, 0.3081]], "relaxed_in": "r²SCAN", "starting_structure": "a calculated one from the Alexandria database"}, "ground_state": {"method": "r²SCAN", "program": "dft", "energy_above_hull_meV_per_atom": 25, "magnetic_order": "none"}, "notes_on_the_results": {"notes": ["At Ga1, a coarser mesh of k-points changes the gradient by 9%.", "By Löwdin's projections, Ga1's p orbital along the axis of Vzz holds 0.72 electrons, and the two across it 0.72 each on average; Ga2's p orbital along the axis of Vzz holds 0.78 electrons, and the two across it 0.72 each on average; Ga3's p orbital along the axis of Vzz holds 0.72 electrons, and the two across it 0.71 each on average. These counts move charge from anions to cations, so they compare only between sites with like neighbours, and to about 0.03 electron. In our tests an imbalance of under 0.2 electron followed the gradient poorly.", "At Nb, Rh1 and Rh2, a coarser mesh of k-points may change the gradient by up to a quarter, or by 0.04 × 10²¹ V/m² where it is small."]}, "run_times": {"this_property": ["r²SCAN single point with electric field gradients (10 atoms, 2,888 k-points): 17 s on 16 vCPUs (AMD EPYC).", "r²SCAN single point with electric field gradients (10 atoms, 1,350 k-points): 37 s on 4 vCPUs (AMD EPYC).", "r²SCAN single point (10 atoms, 676 k-points): 23 s on 4 vCPUs (AMD EPYC).", "Together these used 8.5 vCPU-minutes."]}}